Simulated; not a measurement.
{"formula": "Pt2FeAl", "space_group": "P4/mmm", "property": "magnetic moments under pressure", "method": {"name": "r²SCAN, from cells of slightly less and more volume with the shape and atoms relaxed, at 0 K", "program": "dft", "known_error": "In our tests of r²SCAN on three strongly magnetic metals, the net moment's fall with pressure was within 12% of the measured one in two of them, but three times too small in YFe₂, and in 29 crystals whose d ln m/d ln V was 1 or more, another meta-GGA found no magnetic order in half, and typically differed by a factor of two in the rest."}, "notes": ["The values leave out spin–orbit coupling.", "The remaining notes are on the crystal's structure and ground state.", "r²SCAN puts the magnetic metals Cr, Fe and Co too low in energy beside many of their compounds, so one that has been made can seem unstable, most of all where that element is among its competing phases.", "r²SCAN can give a metal moments that are too large, or that the real one lacks, and can choose the wrong order."], "caution": "The crystal's structure or ground state is in some doubt; see the notes after the results.", "structure": {"cell": {"a": 2.795, "c": 7.213}, "sites": [["Pt", "2g", 0, 0, 0.2606], ["Fe", "1c", 0.5, 0.5, 0], ["Al", "1d", 0.5, 0.5, 0.5]], "relaxed_in": "r²SCAN", "starting_structure": "a calculated one from the Alexandria database"}, "values": {"log_moment_slope_with_log_volume": 0.27, "hydrostatic_bulk_modulus_GPa": 209}, "ground_state": {"method": "r²SCAN", "program": "dft", "energy_above_hull_meV_per_atom": 25, "magnetic_order": "antiferromagnetic", "kind_of_order_is_decided_in_this_method": false}, "notes_on_the_results": {"notes": ["With 2% less and more volume (steps of 0.02 in ln V), and the shape and atoms relaxed, in the same magnetic order, the pressure changes by +4.38 and −3.98 GPa, which is a bulk modulus of 209 GPa. Each 1% of volume changes a by 0.32% and c by 0.36%.", "The integral of the spin density's size, which is 1.00 μB per atom, changes by −0.58% when squeezed and by +0.52% when stretched, so d ln m/d ln V is 0.27.", "The remaining notes are on the crystal's structure and ground state.", "The magnetic order is undecided, since the lowest states are too close to rank with confidence."]}, "run_times": {"this_property": ["r²SCAN relaxation in a fixed cell, 7 runs (8 atoms, 784 k-points, spin-polarised): from 9 s (1 step) to 19 s (3 steps) on 16 vCPUs (AMD EPYC), summing to 85 s."]}}